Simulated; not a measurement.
{"formula": "K2TlMnBr6", "space_group": "P-1", "property": "magnetic ground state among collinear orders", "method": {"name": "r²SCAN+U+rVV10 (U = 1.7 eV on Mn)", "program": "dft", "known_error": "On oxides and halides with a U in our tests, it told rightly whether a magnet has a net moment or is an antiferromagnet in 158 of 184, missed measured ordered moments by 0.3 μB on average, and gave an order to 10 of 11 that really have none. Its competing phases and elements may have used any of our builds. Put on one zero, their energies agreed within 0.13 meV per atom in nine of ten, but about one magnetic run in fifty ended in another state."}, "notes": ["The moments are spins alone, and a site's is that within a sphere whose radius is about 0.4 of its atom's shortest bond.", "A label such as Mn1 counts that element's sites, in the structure's order.", "The values with spin–orbit coupling rest on a further run, with no atom moved and the spins started along c. All the others leave it out.", "In our tests on five chlorides and bromides, the gap in r²SCAN with a U was up to 1.5 eV too narrow."], "caution": "Some of these results are doubtful; see the notes after them.", "values": {"magnetic_order": "antiferromagnetic", "kind_of_order_is_decided_in_this_method": true, "net_moment_μB_per_formula_unit": 0.0, "site_moments_μB": {"Mn1": [4.46, -4.46], "Mn2": [4.45, -4.45]}, "with_spin_orbit": {"sizes_of_spin_moments_μB": {"Mn": 4.45}}, "without_it_on_the_same_k_points": {"sizes_of_spin_moments_μB": {"Mn": 4.45}}, "list_of_orders": [{"order": "parallel spins", "energy_meV_per_magnetic_atom": 0}, {"order": "the ground state's order (spins opposed in none of the Mn–Mn pairs at 7.34 Å and 1/4 at 7.61 Å)", "energy_meV_per_magnetic_atom": 40}, {"order": "spins opposed in none of the Mn–Mn pairs at 7.34 Å and half at 7.61 Å", "energy_meV_per_magnetic_atom": 41}, {"order": "spins opposed in all of the Mn–Mn pairs at 7.34 Å and half at 7.61 Å", "energy_meV_per_magnetic_atom": 44}]}, "structure": {"cell": {"a": 7.279, "b": 13.304, "c": 13.541, "alpha": 73.57, "beta": 89.18, "gamma": 89.11}, "sites": [["K", "2i", 0.0193, 0.1659, 0.5806], ["K", "2i", 0.04, 0.6771, 0.072], ["K", "2i", 0.4541, 0.4071, 0.323], ["K", "2i", 0.4622, 0.9346, 0.8382], ["Tl", "1a", 0, 0, 0], ["Tl", "1e", 0.5, 0.5, 0], ["Tl", "1f", 0.5, 0, 0.5], ["Tl", "1g", 0, 0.5, 0.5], ["Mn", "2i", 0.012, 0.743, 0.7516], ["Mn", "2i", 0.4748, 0.2574, 0.748], ["Br", "2i", 0.107, 0.1406, 0.1383], ["Br", "2i", 0.1149, 0.6413, 0.6089], ["Br", "2i", 0.1453, 0.4249, 0.1404], ["Br", "2i", 0.1817, 0.1463, 0.7993], ["Br", "2i", 0.1898, 0.9276, 0.6151], ["Br", "2i", 0.2012, 0.6271, 0.3273], ["Br", "2i", 0.2896, 0.1708, 0.3785], ["Br", "2i", 0.3107, 0.3779, 0.5598], ["Br", "2i", 0.3228, 0.7038, 0.8442], ["Br", "2i", 0.3475, 0.8562, 0.0922], ["Br", "2i", 0.3614, 0.396, 0.8321], ["Br", "2i", 0.413, 0.875, 0.3687]], "relaxed_in": "r²SCAN+U+rVV10 (U = 1.7 eV on Mn)", "starting_structure": "a calculated one from the Alexandria database"}, "ground_state": {"method": "r²SCAN+U+rVV10", "program": "dft", "energy_above_hull_meV_per_atom": 38}, "notes_on_the_results": {"notes": ["By their coarse meshes of k-points, the list's energies can be several meV off.", "The crystal's relaxation began in space group P2_1/c with 20 atoms in the primitive cell, and didn't keep that symmetry.", "Spins are parallel out to 7.66 Å, and opposed in all of the Mn1–Mn2 pairs at 7.68 Å and in none at 7.78 Å. The spins form (001) layers 6.5 Å apart, two up and two down. With its spins parallel, the net moment is 4.04 μB per formula unit, which counts the spin outside the spheres too.", "This is the lowest state found from seven collinear starts. The list's distances and energies, per Mn, are from rougher runs with fewer k-points, on the structure relaxed from parallel spins. With the two compared states relaxed and with the full k-points, this state lies 12.3 meV per Mn below parallel spins. The list leaves out further states, from +49 up.", "This order ends lower than in the list, after a relaxation that strains the crystal by up to 2.1% and shifts atoms by up to 0.43 Å.", "The electrons with a U may settle in several states, and this is the lowest that a search found in this cell.", "The ground state's band edges weren't searched for again with spin–orbit coupling, so its gap with that may be too wide."]}}